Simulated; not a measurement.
{"formula": "PdAuTeO6", "space_group": "C2/c", "property": "orbital make-up of the electronic states", "method": {"name": "r²SCAN, with Löwdin's projections of the states", "program": "our DFT code", "known_error": "In our tests on 61 crystals, our DFT code and VASP agreed within 0.05 eV on a centre and 1 point on a share nine times in ten, but another choice of orbitals often changes a share by 10 to 60% of itself, and typically moves a centre by 0.1 eV, or by 0.3 for an early metal's d and 0.7 for a metal's p."}, "notes": ["Our DFT code projects the states on free atoms' orbitals, made orthogonal by Löwdin's method, and our own script averages over energy, so counts and shares are approximate.", "A shell's centre is the mean energy of the middle 80% of its filled states, over all its element's atoms, and its marks are the means around their 10% and 90% points. Its count includes its share of the bonds, so a formally empty shell has one too.", "What a shell has below the lowest energy that is counted, as in the 2s bands of N, O and F, is left out, so its count can be short.", "Energies are from the valence-band top, and states are counted down to −12 eV, or −17 for Te 5s. A shell may have gaps between its marks, so its centre is a mean and needn't be a level. Weight in a distant band can pull a mark far out, and the centre too.", "The shares of the highest filled and the lowest empty state are means over any states that are degenerate with them. Those within 0.3 eV can differ, since a flatter band nearby can outweigh that state.", "The rest of the states lies in shells that aren't named, such as most elements' outer s, or in no orbital, as between the atoms. Most metals' empty p shells aren't projected on, so their neighbours' counts and shares take in part of that weight.", "These states are calculated without spin–orbit coupling, which would split Au 5d and Te 5p.", "The remaining notes are on the crystal's structure and ground state.", "r²SCAN can choose the wrong magnetic order, or give one to a crystal that really has none."], "caution": "The crystal's structure or ground state is in some doubt; see the notes after the results.", "values": {"filled_shells": {"Pd 4d": {"electrons_per_atom": 7.9, "centre_eV": -4.37, "lower_mark_eV": -7.3, "upper_mark_eV": -1.4}, "Au 5d": {"electrons_per_atom": 9.1, "centre_eV": -3.05, "lower_mark_eV": -5.9, "upper_mark_eV": -1.1}, "Te 5s": {"electrons_per_atom": 0.8, "centre_eV": -10.53, "lower_mark_eV": -11.0, "upper_mark_eV": -5.3}, "Te 5p": {"electrons_per_atom": 1.3, "centre_eV": -6.56, "lower_mark_eV": -7.9, "upper_mark_eV": -2.8}, "O 2p": {"electrons_per_atom": 4.9, "centre_eV": -4.05, "lower_mark_eV": -7.3, "upper_mark_eV": -1.4}}, "shares_within_0.3_eV_of_the_valence_band_top_percent": {"O 2p": 42, "Au 5d": 36, "Pd 4d": 11, "Te 5p": 2, "Te 5s": 1, "the rest": 8}, "shares_within_0.3_eV_of_the_conduction_band_bottom_percent": {"Au 5d": 35, "O 2p": 34, "Pd 4d": 17, "Te 5p": 3, "Te 5s": 1, "the rest": 10}, "shares_of_the_highest_filled_state_percent": {"O 2p": 46, "Au 5d": 38, "Pd 4d": 6, "Te 5s": 1, "Te 5p": 1, "the rest": 8}, "shares_of_the_lowest_empty_state_percent": {"Au 5d": 35, "O 2p": 29, "Pd 4d": 20, "Te 5p": 3, "Te 5s": 1, "the rest": 12}}, "structure": {"cell": {"a": 5.094, "b": 9.191, "c": 9.672, "beta": 94.94}, "sites": [["Pd", "4e", 0, 0.3735, 0.25], ["Au", "4a", 0, 0, 0], ["Te", "4e", 0, 0.7044, 0.25], ["O", "8f", 0.1571, 0.4592, 0.8616], ["O", "8f", 0.19, 0.1462, 0.8661], ["O", "8f", 0.2039, 0.2213, 0.357]], "relaxed_in": "r²SCAN", "starting_structure": "a calculated one from the Alexandria database"}, "ground_state": {"method": "r²SCAN", "program": "our DFT code", "energy_above_hull_meV_per_atom": 55, "magnetic_order": "antiferromagnetic", "kind_of_order_is_decided_in_this_method": false}, "notes_on_the_results": {"notes": ["The remaining notes are on the crystal's structure and ground state.", "The crystal's relaxation began in space group P-31c with 18 atoms in the primitive cell, and didn't keep that symmetry.", "The magnetic order is undecided, since the states that were compared may fill their orbitals differently.", "Against the structure on which the magnetic orders were first compared, the lowest one's relaxation strains the crystal by up to 4.8% and shifts atoms by up to 0.40 Å.", "The ground state's band edges weren't searched for again with spin–orbit coupling, so its gap with that may be too wide.", "Without a U, the gap in r²SCAN of a compound with moments on an open d shell can be several times too narrow."]}, "run_times": {"this_property": ["Our DFT code, r²SCAN single point with density of states (36 atoms, 72 k-points, 396-point k-mesh for the density of states, spin-polarised): 2.3 min on 16 vCPUs (AMD EPYC)."]}}